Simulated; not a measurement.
{"formula": "TiVO4", "space_group": "P2_1/c", "property": "band gap", "method": {"name": "HSE06, without phonons or spin–orbit coupling", "program": "dft", "known_error": "In our tests on seven magnetic oxides of Ti or V, HSE06's gap was 0.9 to 2.2 eV wider than the measured one."}, "notes": ["Whether the gap is direct is judged in the zone of the magnetic cell, which is twice as large as the crystal's primitive cell and folds its bands.", "HSE06 can hold up moments and open a false gap in a compound that is really a metal, as many with one d electron or a mixed valence are.", "The remaining notes are on the crystal's structure and ground state.", "r²SCAN+U can choose the wrong magnetic order, or give one to a crystal that really has none.", "A U can give moments to a compound with one d electron that really has none, as it does the metal SrVO₃, and VO₂, whose ions really pair."], "structure": {"cell": {"a": 5.413, "b": 4.524, "c": 5.413, "beta": 113.52}, "sites": [["Ti", "2a", 0, 0, 0], ["V", "2d", 0.5, 0, 0.5], ["O", "4e", 0.1523, 0.1946, 0.3472], ["O", "4e", 0.3525, 0.705, 0.6488]], "relaxed_in": "r²SCAN+U (U = 1.4 eV on Ti and 1 eV on V)", "starting_structure": "a calculated one from the Alexandria database"}, "values": {"band_gap_eV": 2.29, "gap_type": "indirect, but nearly direct", "least_direct_gap_eV": 2.3, "sizes_of_the_largest_moments_within_atomic_spheres_μB": {"V": 0.81}}, "ground_state": {"method": "r²SCAN+U", "program": "dft", "energy_above_hull_meV_per_atom": 20, "band_gap_eV": 0.79, "magnetic_order": "antiferromagnetic"}, "notes_on_the_results": {"notes": ["The remaining notes are on the crystal's structure and ground state.", "Another structure of this formula, one from Alexandria in space group C2/m, lies 15 meV per atom below the crystal."]}, "run_times": {"this_property": ["HSE06 single point with band energies (24 atoms, 32 k-points, bands at 7 k-points, spin-polarised): 1.8 min on 16 vCPUs (AMD EPYC)."]}}